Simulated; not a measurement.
{"property": "core-level binding energies and their shifts (XPS)", "surface": "Ir(111), with a quarter layer of O in fcc hollows (2×2)", "species": "C2H4 (ethylene), adsorbed whole. 2 of its C are each bonded to 1 Ir of the surface.", "structure_from": "r²SCAN+rVV10 in our DFT code relaxed it, after a search with a learned potential. It's the lowest structure found in which the adsorbate stays whole, and its reactions, which may lead lower, weren't searched for. In that functional it lies at -1.42 eV from the clean slab and the free adsorbate.", "series": ["Core levels after adsorption of the C2 hydrocarbons on Ir(111), with a quarter layer of O in fcc hollows (2×2), changing the order of the C–C bond", "Core levels after adsorption of C2H4 on metals with adsorbed O, changing the metal, with its usual cover of O"], "slab": "The slab was cut from the bulk crystal, with 4 atomic layers. The lowest 2 are held at the bulk's places. Here its cell has 64 Ir, 4 O, 2 C and 4 H in all, on 1.02 nm², which makes 0.98 of the added species per nm².", "definition": "A binding energy is the energy that takes one electron out of that atom's core shell, with the other electrons relaxed and the nuclei held, as in the main line of an X-ray photoelectron spectrum (XPS). It counts from the Fermi level. For a shift from a gas, the clean face's work function is added. A shift is this line less the other, so that a positive one is a higher binding energy. Its initial-state part is the change in the depth of the shell's Kohn–Sham level without a hole, and its final-state part is the rest, which is negative where the hole is better screened. Satellites, multiplets and vibrations are left out.", "method": "Plane-wave PAW DFT in VASP 6.6.1, in r²SCAN, RPBE and PBEsol, all on that one structure, with a cutoff of 450 eV, real-space projectors, Gaussian smearing of 0.15 eV, a shifted 3×3 mesh, and the Coulomb kernel cut off across the vacuum. The PAW files are Ir, O, C and H. Each energy is the difference of two self-consistent total energies, with and without the hole (ΔSCF). The hole is spherical and has no spin, and the rest of the core is frozen. The runs have no spin. The electron goes to the Fermi level. Our own classical correction, for a charge and its mirror image with the calculated dipole, takes out the repulsion of the hole's periodic images. Charges are Bader's, from critic2, and count the hole's own. They're only a rough guide to a shift, since a hole makes its atom's basin swell, and the border between two atoms of one element moves easily. So a species' gain of Bader electrons overstates what the hole draws from the slab, most of all where its atom is bonded to the surface. A bond here is a distance within about 0.4 Å of the sum of two covalent radii.", "scale": "The calculation gives only differences, so each functional is made to match one measured line of each element, which no shift depends on: C 1s at 290.84 eV in CH4 gas (as given by Wang and Chong, 2025); Ir 4f7/2 at 60.8 eV from the Fermi level in iridium (as given by the X-Ray Data Booklet).", "known_errors": "Our lab check was on faces of metals, clean and with atoms or small molecules. r²SCAN missed 19 measured shifts of the substrate's own top atoms by 0.07 eV on average, or 20% of their mean size (RPBE by 0.06 eV and PBEsol by 0.06 eV), and by 0.1 at most, and had the right sign in 15 of the 15 of 0.2 eV or more. It missed 34 binding energies by 0.20 eV on average, or 0.05% (RPBE by 0.26 eV and PBEsol by 0.27 eV), and by 0.7 at most. In a change of those from one species or surface to another it missed by 0.29 eV, or 23% of the changes' mean size. That met our own marks. On the molecules by which we chose the PAW files, r²SCAN's shifts differed on average from those of all-electron PySCF, whose whole core relaxes, by 0.05 eV for C (1%; 10 molecules; 0.03 eV in the final-state part alone). No all-electron calculation has tested the frozen core of Ir. In tests on Al, Cu or Ru, a line moved by 0.02 eV on average and 0.07 at most with the holes twice as far apart, at the same coverage (6 holes, in PBEsol); by 0.01 eV on average and 0.02 at most with a finer k-mesh (6 holes, in PBEsol); by 0.04 eV on average and 0.14 at most with a cutoff of 600 eV and exact projectors (6 holes, in r²SCAN). At the top of a tall species the holes' distance moved one by 0.11 eV. No thicker slab of a metal was tested. No shift of a surface species from a free molecule was checked against measurements, and such a one also has the error of the face's vacuum level. The lines are for this coverage, and include the field of the species in the other cells. In three PBEsol tests outside metals, a quarter of the coverage moved a line by 0.14 to 0.37 eV, or 14 to 27% of the species' change to the vacuum level. A line also depends on its structure: bonds 0.02 Å shorter moved one molecule's Hf 4f by 0.22 eV.", "substrate": {"about": "Its own lines are of a hole in a supercell of 64 atoms of the bulk crystal, at the slab's calculated lattice. The scales' crystals have lattices of their own, so even a pure metal's line can differ a little from the one that sets its scale.", "binding_energy_eV": {"Ir 4f7/2": {"r²SCAN": 60.81, "RPBE": 60.81, "PBEsol": 60.81}}, "clean_face's_work_function_eV": {"r²SCAN": 5.71, "RPBE": 5.47, "PBEsol": 5.73}, "work_function_with_the_species_in_r²SCAN_eV": 5.19}, "lines": [{"line": "C 1s", "atom": "C1", "which_is": "C in C2H4, bonded to 2 H and C, and to Ir of the surface", "atoms_like_it_with_itself": 2, "bond_lengths_ang": {"H": [1.08, 1.08], "C": [1.4], "surface Ir": [2.21]}, "height_over_the_clean_face's_outermost_heavy_atom_ang": 1.1, "binding_energy_eV": {"r²SCAN": 283.57, "RPBE": 283.63, "PBEsol": 283.67}, "shifts": [{"from": "free C2H4's C bonded to 2 H and C", "eV": {"r²SCAN": -1.55, "RPBE": -1.71, "PBEsol": -1.53}, "initial-state_part_in_r²SCAN_eV": 1.74, "final-state_part_in_r²SCAN_eV": -3.29}], "in_r²SCAN": {"bader_charge_without_and_with_the_hole_e": [-0.15, -1.19], "species'_gain_of_bader_electrons_with_the_hole": 0.73, "correction_for_the_hole's_images_already_included_eV": -0.02}}, {"line": "Ir 4f7/2", "atom": "Ir2", "which_is": "surface Ir bonded to 9 Ir, and to 2 C of the species", "atoms_like_it_with_itself": 1, "bond_lengths_ang": {"Ir": "2.73 to 2.93", "species C": [2.19, 2.21]}, "height_over_the_clean_face's_outermost_heavy_atom_ang": -1.0, "binding_energy_eV": {"r²SCAN": 60.51, "RPBE": 60.51, "PBEsol": 60.51}, "shifts": [{"from": "the substrate's own line", "eV": {"r²SCAN": -0.3, "RPBE": -0.3, "PBEsol": -0.3}, "initial-state_part_in_r²SCAN_eV": -0.52, "final-state_part_in_r²SCAN_eV": 0.22}], "in_r²SCAN": {"bader_charge_without_and_with_the_hole_e": [0.07, -0.09], "correction_for_the_hole's_images_already_included_eV": 0.0}}], "agreement_of_the_functionals": {"shifts_whose_sign_they_agree_on": 2, "shifts_whose_sign_they_disagree_on": 0, "their_mean_span": "0.10 eV, or 10% of the shifts' mean size"}, "clean_face's_top_atoms'_binding_energies_in_r²SCAN_eV": ["Ir bonded to O and 9 Ir, 1.2 Å deep: 60.71", "Ir bonded to 9 Ir, 1.3 Å deep: 60.08", "Ir bonded to 12 Ir, 3.4 Å deep: 60.88"], "structure": {"about": "In Å, with z along the outward normal. The atoms with lines are numbered, and the rest of the species and the slab's nearest atoms follow.", "cell_ang": [[10.844, 0.0, 0.0], [-5.422, 9.391, 0.0], [0.0, 0.0, 20.0]], "atoms": ["C1 0.00 0.00 0.00", "Ir2 -0.66 0.37 -2.08", "C -1.23 0.68 0.01", "H -2.14 0.14 0.23", "H -1.26 1.74 0.23", "H 0.91 0.55 0.22", "H 0.03 -1.06 0.21", "O 2.06 1.97 -1.11", "O -0.68 -2.78 -1.11", "O -3.42 1.97 -1.15", "Ir -2.08 -1.94 -2.33", "Ir 0.74 -1.96 -2.35", "Ir 2.06 0.33 -2.35", "Ir 0.63 2.76 -2.33", "Ir -3.39 0.31 -2.33", "Ir -1.97 2.77 -2.33", "Ir -0.67 -1.17 -4.55", "Ir 0.67 1.15 -4.55", "Ir -2.01 1.15 -4.56"]}, "run_times": ["the ground state of a slab in VASP, in PBEsol and then RPBE and then r²SCAN (74 atoms): 3,118 s on 16 vCPUs (Intel Xeon).", "a core hole of a slab in VASP, in PBEsol and then RPBE and then r²SCAN, 2 runs (74 atoms): 1,536 to 2,307 s each on 16 vCPUs (AMD EPYC)."]}